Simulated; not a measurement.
{"formula": "In3HfI7", "space_group": "Cm", "property": "relaxed structure and formation energy", "method": {"name": "r²SCAN+rVV10", "program": "our DFT code"}, "notes": ["The values with spin–orbit coupling rest on a further run, with no atom moved. All the others leave it out. In our tests on six compounds, our DFT code and VASP differed by 0.01 eV per atom on average in the coupling's effect on the formation energy.", "The hull is built from a list of measured and predicted phases of these elements, in the same method. Most of those were relaxed by a learned potential and then loosely by DFT, which in a few left the potential's cell as it was.", "In our tests the cohesive energies of 22 transition metals missed by 0.4 eV per atom on average, and a compound carries its elements' errors in proportion.", "A label such as In1 counts that element's sites, in the structure's order.", "The formation energy is relative to fcc In, hcp Hf and solid I₂.", "Our list of phases has no other structure of this formula, so none was compared.", "The gap of a halide in r²SCAN+rVV10 is typically 25 to 35% too narrow, by our tests."], "caution": "Some of these results are doubtful; see the notes after them.", "values": {"formation_energy_eV_per_atom": -0.702, "energy_above_hull_meV_per_atom": 66, "cohesive_energy_eV_per_atom": 2.96, "band_gap_eV": 1.51, "gap_is_direct": true, "least_direct_gap_eV": 1.51, "density_g_per_cm3": 5.15, "volume_Å3_per_atom": 41.39, "magnetic_order": "none", "formation_energy_with_spin_orbit_eV_per_atom": -0.686, "band_gap_with_spin_orbit_eV": 1.47, "least_direct_gap_with_spin_orbit_eV": 1.47, "dimensions_of_bonding": 3, "is_polar": true, "nearest_neighbours_Å": {"Hf–I": 2.83, "In–I": 3.1}, "neighbours": {"In1": "7 I (3 at 3.35, 1 at 3.38 and 3 at 3.68 Å)", "In2": "6 I at 3.10 to 3.76 Å and 1 In at 3.54 Å [1 more I at 4.12 Å]", "Hf": "6 I (4 at 2.83 and 2 at 2.86 Å) [HfI₆ octahedron, angles 84 to 97°]", "I1 and I2": "1 Hf at 2.83 Å and 3 In at 3.35 to 3.68 Å", "I3": "3 In (2 at 3.10 and 1 at 3.38 Å)", "I4 and I5": "1 Hf at 2.83 to 2.86 Å and 2 In at 3.35 to 3.68 Å"}, "lowest_mixture_of_other_formulas": [{"formula": "In2HfI6", "space_group": "P2_1/c", "share_of_atoms": 0.818, "formation_energy_eV_per_atom": -0.823, "structure_is_from": "OQMD"}, {"formula": "InI", "space_group": "Cmcm", "share_of_atoms": 0.182, "formation_energy_eV_per_atom": -0.522, "structure_is_from": "the Materials Project"}], "energy_above_that_mixture_meV_per_atom": 66}, "structure": {"cell": {"a": 12.219, "b": 9.662, "c": 9.032, "beta": 121.36}, "sites": [["In", "2a", 0, 0, 0], ["In", "4b", -0.0153, 0.317, 0.4104], ["Hf", "2a", 0.495, 0, 0.9171], ["I", "2a", 0.3001, 0, -0.0025], ["I", "2a", 0.6807, 0, 0.8188], ["I", "2a", 1.005, 0, 0.3772], ["I", "4b", 0.142, 0.3013, 0.1836], ["I", "4b", 0.3687, 0.2183, 0.6796]], "relaxed_in": "r²SCAN+rVV10", "before_relaxation": {"source": "a calculated one from the Alexandria database", "space_group": "Cm", "cell": {"a": 13.048, "b": 9.906, "c": 8.972, "beta": 118.23}, "sites": [["In", "2a", 0, 0, 0], ["In", "4b", 0.016, 0.3158, 0.4255], ["Hf", "2a", 0.5178, 0, 0.9299], ["I", "2a", 0.3484, 0, 0.046], ["I", "2a", 0.6889, 0, 0.8151], ["I", "2a", 0.9969, 0, 0.365], ["I", "4b", 0.151, 0.2988, 0.1778], ["I", "4b", 0.3936, 0.2075, 0.6942]]}}, "notes_on_the_results": {"notes": ["DFT reaches this structure both by itself and after a learned potential has taken the relaxation's first steps. No distortion of lower symmetry was looked for, except any that an order of spins or orbitals brings, so the crystal may be unstable against one.", "The crystal's relaxation moved far from the starting structure.", "Through its 7 I, In1 shares edges with 4 In and 2 Hf, and corners with 4 In and 2 Hf. Through its 6 I, In2 shares edges with 3 In and 2 Hf, and corners with 5 In (In–I–In 118 to 162°) and 1 Hf. Through its 6 I, Hf shares edges with 6 In, and corners with 4 In.", "No moments survive from a start with parallel spins.", "The band gap is direct, at Γ. The conduction bands are as low at the zone-boundary point k = (1, 0, −0.5), to within 0.01 eV. Here k is in the reciprocal axes of the conventional cell."], "on_the_method": {"known_error": "On compounds with a large volume per atom in our tests, it missed measured formation enthalpies by 0.06 eV per atom and volumes by 1.7% on average. Its competing phases and elements may have used any of our builds. Put on one zero, their energies agreed within 0.13 meV per atom in nine of ten, but about one magnetic run in fifty ended in another state."}}, "run_times": {"relaxation_and_ground_state": ["Our DFT code, r²SCAN+rVV10 single point, 3 runs (11 atoms): from 15 s (18 k-points) to 48 s (24 k-points, spin-polarised) on 4 vCPUs (Intel Xeon), summing to 1.8 min.", "Our DFT code, r²SCAN+rVV10 relaxation, 3 runs (11 atoms): from 7 s (18 k-points, 5 steps) to 57 s (24 k-points, 9 steps) on 16 vCPUs, summing to 79 s.", "Our DFT code, r²SCAN+rVV10 relaxation (11 atoms, 12 k-points, 6 steps): 35 s on 4 vCPUs (Intel Xeon).", "Our DFT code, r²SCAN+rVV10 single point with band energies, 2 runs (11 atoms, 24 k-points): 14 s (bands at 28 k-points) and 22 s (bands at 65 k-points) on 16 vCPUs (Intel Xeon).", "Our DFT code, r²SCAN+rVV10+SOC single point with band energies (11 atoms, 18 k-points, bands at 10 k-points): 26 s on 16 vCPUs (Intel Xeon).", "Together these used 47 vCPU-minutes."]}}